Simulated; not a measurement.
{"formula": "CaGe", "space_group": "Cmcm", "property": "shifts of the vibrations at Γ with pressure", "method": {"name": "harmonic modes at Γ, from force constants by perturbation theory in r²SCAN, in cells with 2% less and more volume, with the shape and atoms relaxed", "program": "The DFT code, with our own scripts for the modes and their slopes", "known_error": "In our only test on a metal, Sb, the slope was nearly twice the measured one, while in 14 insulators without moments, half of 62 measured slopes, all under 10 cm⁻¹ per GPa, were met within 0.4."}, "notes": ["A Grüneisen parameter is −d ln ν/d ln V, and a slope is that times the frequency over the bulk modulus, both at zero pressure and 0 K.", "In our tests, two codes' Grüneisen parameters differed by up to 0.15 for lines above 170 cm⁻¹, and mostly by up to 0.4 for those from 90 to 150, and none under 90 was compared. For a line near 90 cm⁻¹ that pressure softens fast, they were −5.9 and −4.4.", "In our tests on 20 non-magnetic metals in r²SCAN, 1.5 times the k-points along each axis changed the highest line's Grüneisen parameter by 3% or less in 18, and by 10 and 14% in the other two.", "The k-points can move a metal's low modes far: in our tests a denser mesh raised one by half in one metal, and made a large imaginary one real in another."], "caution": "Some of these results are doubtful; see the notes after them.", "values": {"highest_mode_slope_cm-1_per_GPa": 6.3, "highest_mode_gruneisen_parameter": 1.47, "least_gruneisen_parameter_of_modes_from_50_cm-1": 0.9, "modes": [{"frequency_cm-1": 89, "symmetry": "B1g", "allowed_in": "Raman", "gruneisen_parameter": 1.4, "slope_cm-1_per_GPa": 2.4, "kinetic_energy_and_motion": "Ge 83%, Ca 17%"}, {"frequency_cm-1": 156, "symmetry": "B3g", "allowed_in": "Raman", "gruneisen_parameter": 0.9, "slope_cm-1_per_GPa": 2.7, "kinetic_energy_and_motion": "Ca 74%, Ge 26%"}, {"frequency_cm-1": 160, "symmetry": "B2u", "allowed_in": "infrared", "gruneisen_parameter": 2.2, "slope_cm-1_per_GPa": 6.8, "kinetic_energy_and_motion": "Ca 64%, Ge 36%"}, {"frequency_cm-1": 164, "symmetry": "B1u", "allowed_in": "infrared", "gruneisen_parameter": 1.6, "slope_cm-1_per_GPa": 5.1, "kinetic_energy_and_motion": "Ca 64%, Ge 36%"}, {"frequency_cm-1": 183, "symmetry": "Ag", "allowed_in": "Raman", "gruneisen_parameter": 1.0, "slope_cm-1_per_GPa": 3.5, "kinetic_energy_and_motion": "Ca 72%, Ge 28%"}, {"frequency_cm-1": 194, "symmetry": "B3u", "allowed_in": "infrared", "gruneisen_parameter": 1.64, "slope_cm-1_per_GPa": 6.2, "kinetic_energy_and_motion": "Ca 64%, Ge 36%"}, {"frequency_cm-1": 197, "symmetry": "B1g", "allowed_in": "Raman", "gruneisen_parameter": 1.52, "slope_cm-1_per_GPa": 5.8, "kinetic_energy_and_motion": "Ca 83%, Ge 17%"}, {"frequency_cm-1": 218, "symmetry": "B3g", "allowed_in": "Raman", "gruneisen_parameter": 1.52, "slope_cm-1_per_GPa": 6.5, "kinetic_energy_and_motion": "Ge 74%, Ca 26%; stretches Ge–Ge"}, {"frequency_cm-1": 221, "symmetry": "Ag", "allowed_in": "Raman", "gruneisen_parameter": 1.47, "slope_cm-1_per_GPa": 6.3, "kinetic_energy_and_motion": "Ge 72%, Ca 28%; stretches Ge–Ge"}], "bulk_modulus_GPa": 51, "percent_change_of_axes_for_1_percent_of_volume": {"a": 0.33, "b": 0.36, "c": 0.31}}, "structure": {"cell": {"a": 4.559, "b": 10.782, "c": 4.006}, "sites": [["Ca", "4c", 0, 0.1362, 0.25], ["Ge", "4c", 0, 0.4243, 0.25]], "relaxed_in": "r²SCAN", "starting_structure": "a calculated one from the Materials Project"}, "ground_state": {"method": "r²SCAN", "program": "dft", "energy_above_hull_meV_per_atom": 0, "magnetic_order": "none"}, "notes_on_the_results": {"notes": ["If it's really a metal, free electrons largely hide the infrared lines.", "A separate calculation of its harmonic spectrum, by frozen waves, found no imaginary mode at its own wavevectors."]}, "run_times": {"this_property": ["r²SCAN relaxation in a fixed cell, 8 runs (4 atoms, 2,400 k-points): from 10 s (1 step) to 16 s (4 steps) on 16 vCPUs (AMD EPYC), summing to 1.7 min.", "r²SCAN DFPT Γ-point phonons with their ground state, 3 runs (4 atoms, 2,048 k-points): 4.2 to 4.7 min each on 16 vCPUs (AMD EPYC), summing to 13 min.", "Together these used 4.0 vCPU-hours."]}}